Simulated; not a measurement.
{"material": "In₀.₁₂₅Al₀.₈₇₅As/Ge on In₀.₁₂₅Al₀.₈₇₅As(110)", "family": "junctions between semiconductors of different families", "design": {"substrate": "In0.125Al0.875As", "face": "110", "first": "In0.125Al0.875As", "second": "Ge"}, "junction": "In₀.₁₂₅Al₀.₈₇₅As/Ge on In₀.₁₂₅Al₀.₈₇₅As(110)", "substrate": "In0.125Al0.875As", "face": "110", "method": "VASP. Each layer is strained to the substrate's lattice and relaxed in r²SCAN+rVV10. Its band edges are HSE06's, plus the shift that spin–orbit coupling gives the valence edge in r²SCAN. A superlattice of the two, relaxed in r²SCAN, lines them up. An alloy's conduction edge is the centre of its lowest unfolded valley. Its valence edge comes from the centre of its cell's three top levels, split again by the standard three-band formula, with its parents' calculated splitting under this strain and the cell's own strength of spin–orbit coupling.", "check_against_measurements": {"summary": "Against 14 measured junctions between families, the barrier for holes missed by 0.38 eV on average and by up to 0.75. Ten have germanium or its tin alloy as one side, six of them from one laboratory, and all ten steps came out too large in size. Only two join a III–V to a II–VI, and both came out about 0.2 eV too small. The other two, with silicon and copper chloride, came out 0.6 eV too small, and silicon-rich layers were left out of these rules after that was seen. Ten were measured on (001), where the offset depends on the interface's make-up, and all were calculated on (110). Barriers for electrons missed by 0.34 on average, their changes were no better than predicting none, and the gaps weren't scored.", "properties": {"barrier for holes": {"bar": "missed, with values 0.38 eV off on average against a bar of 0.34, though its error in a change is 0.17 where predicting no change has 0.49", "least_change_taken_as_resolved": "0.65 eV"}}, "failed": {"barrier for electrons": "an error in a change of 0.34 eV, against a bar of 0.17 and 0.33 for predicting no change"}}, "limits": "The atoms are at rest and the interfaces abrupt. Each layer is taken as coherent and uniform, whether or not it could be grown so. This method's gaps are mostly too small, by up to about 0.3 eV in cubic III–V compounds, 0.5 in cubic II–VI ones and 0.9 in ZnO, so it can close a narrow gap that is really open. Real interfaces between families mix and dope each other, which is left out. Against the centre of the top levels in cells of 256 atoms, in r²SCAN without spin–orbit coupling, an alloy's valence edge was mostly within 0.04 eV, but up to 0.12 too low in alloys of very unlike anions, whose highest, partly localised level lay up to 0.18 above it. The small cell also mixes the valleys, so the conduction edge can lie 0.3 eV above the cell's lowest level, and is then uncertain by about 0.1.", "definition": "A barrier is the step in energy that a carrier meets in passing from the first layer into the second, as the mean of the superlattice's two interfaces. For electrons it is the second layer's conduction edge less the first's, and for holes the first layer's valence edge less the second's.", "barriers_eV": {"HSE06": {"electrons": -0.295, "holes": -1.202}, "HSE06 with spin–orbit coupling": {"electrons": -0.295, "holes": -1.163}}, "alignment_as_calculated": "of type I, with both carriers in the second layer, though its smaller barrier is near enough to zero for the method's error to change the type", "first_layer": {"material": "In0.125Al0.875As", "cell": "one special quasirandom structure of 32 atoms", "unstrained_a_by_Vegards_law_A": 5.718, "mean_strain_in_plane_percent": 0.0, "strain_along_growth_axis_percent": -0.05, "mean_tensile_stress_in_plane_GPa": 0.1, "mean_bond_lengths_A": {"Al–As": 2.459, "In–As": 2.597}, "band_gap_eV": {"HSE06": 2.049, "HSE06 with spin–orbit coupling": 1.951}, "HSE06_valleys_above_conduction_edge_eV": {"X": [0.02, 0.04, 0.0], "Δ": [0.15, 0.16, 0.13], "Γ": [0.45], "L": [0.62, 0.61, 0.62, 0.62]}, "splitting_of_top_two_valence_bands_from_its_parents_under_this_strain_eV": 0.0, "small_cells_own_highest_level_above_the_valence_edge_eV": 0.019, "structure_before_relaxing": {"cell_A": [[8.086, 0.0, 0.0], [0.0, 11.436, 0.0], [0.0, 0.0, 8.086]], "symbols": ["In", "As", "Al", "As", "Al", "As", "In", "As", "Al", "As", "Al", "As", "Al", "As", "Al", "As", "Al", "As", "Al", "As", "Al", "As", "Al", "As", "Al", "As", "Al", "As", "Al", "As", "Al", "As"], "positions_A": [[0.0, 0.0, 1.011], [0.0, 1.43, 3.032], [2.022, 2.859, 3.032], [2.022, 4.288, 1.011], [0.0, 0.0, 5.054], [0.0, 1.43, 7.076], [2.022, 2.859, 7.076], [2.022, 4.288, 5.054], [0.0, 5.718, 1.011], [0.0, 7.148, 3.032], [2.022, 8.577, 3.032], [2.022, 10.006, 1.011], [0.0, 5.718, 5.054], [0.0, 7.148, 7.076], [2.022, 8.577, 7.076], [2.022, 10.006, 5.054], [4.043, 0.0, 1.011], [4.043, 1.43, 3.032], [6.065, 2.859, 3.032], [6.065, 4.288, 1.011], [4.043, 0.0, 5.054], [4.043, 1.43, 7.076], [6.065, 2.859, 7.076], [6.065, 4.288, 5.054], [4.043, 5.718, 1.011], [4.043, 7.148, 3.032], [6.065, 8.577, 3.032], [6.065, 10.006, 1.011], [4.043, 5.718, 5.054], [4.043, 7.148, 7.076], [6.065, 8.577, 7.076], [6.065, 10.006, 5.054]]}, "structure_after_relaxing": {"cell_A": [[8.086, 0.0, 0.0], [0.0, 11.436, 0.0], [0.0, 0.0, 8.082]], "symbols": ["In", "As", "Al", "As", "Al", "As", "In", "As", "Al", "As", "Al", "As", "Al", "As", "Al", "As", "Al", "As", "Al", "As", "Al", "As", "Al", "As", "Al", "As", "Al", "As", "Al", "As", "Al", "As"], "positions_A": [[-0.013, -0.024, 1.031], [0.002, 1.517, 3.13], [2.039, 2.884, 3.045], [2.022, 4.376, 1.107], [-0.013, -0.023, 5.032], [-0.097, 1.43, 6.974], [2.043, 2.883, 7.059], [2.029, 4.398, 4.954], [-0.017, 5.741, 1.024], [-0.01, 7.17, 3.03], [2.036, 8.556, 3.047], [2.118, 9.92, 1.011], [-0.019, 5.745, 5.038], [-0.0, 7.148, 7.071], [2.035, 8.553, 7.055], [2.022, 10.006, 5.05], [4.057, -0.025, 1.028], [4.044, 1.43, 3.031], [6.049, 2.882, 3.045], [6.064, 4.29, 1.01], [4.057, -0.024, 5.035], [4.142, 1.342, 7.074], [6.046, 2.882, 7.059], [6.052, 4.312, 5.052], [4.059, 5.739, 1.025], [4.055, 7.148, 3.043], [6.052, 8.554, 3.046], [5.967, 9.897, 1.018], [4.058, 5.741, 5.039], [4.043, 7.125, 7.061], [6.051, 8.55, 7.053], [6.065, 9.984, 5.038]]}}, "second_layer": {"material": "Ge", "cell": "four atoms", "unstrained_a_by_Vegards_law_A": 5.65, "mean_strain_in_plane_percent": 1.2, "strain_along_growth_axis_percent": -0.47, "mean_tensile_stress_in_plane_GPa": 2.0, "mean_bond_lengths_A": {"Ge–Ge": 2.462}, "band_gap_eV": {"HSE06": 0.552, "HSE06 with spin–orbit coupling": 0.492}, "HSE06_valleys_above_conduction_edge_eV": {"L": [-0.0, -0.0, 0.18, 0.18], "Γ": [0.03], "Δ": [0.4, 0.4, 0.45], "X": [0.6, 0.6, 0.53]}, "r2SCAN_splitting_of_top_two_valence_bands_eV": 0.111, "structure_before_relaxing": {"cell_A": [[4.043, 0.0, 0.0], [0.0, 5.718, 0.0], [0.0, 0.0, 3.967]], "symbols": ["Ge", "Ge", "Ge", "Ge"], "positions_A": [[0.0, 0.0, 0.992], [0.0, 1.43, 2.975], [2.022, 2.859, 2.975], [2.022, 4.288, 0.992]]}, "structure_after_relaxing": {"cell_A": [[4.043, 0.0, 0.0], [0.0, 5.718, 0.0], [0.0, 0.0, 3.976]], "symbols": ["Ge", "Ge", "Ge", "Ge"], "positions_A": [[-0.0, -0.006, 0.994], [0.0, 1.435, 2.982], [2.022, 2.853, 2.982], [2.022, 4.294, 0.994]]}}, "superlattice_before_relaxing": {"cell_A": [[8.086, 0.0, 0.0], [0.0, 11.436, 0.0], [0.0, 0.0, 32.07]], "symbols": ["In", "As", "Al", "As", "Al", "As", "In", "As", "Al", "As", "Al", "As", "Al", "As", "Al", "As", "Al", "As", "Al", "As", "Al", "As", "Al", "As", "Al", "As", "Al", "As", "Al", "As", "Al", "As", "In", "As", "Al", "As", "Al", "As", "In", "As", "Al", "As", "Al", "As", "Al", "As", "Al", "As", "Al", "As", "Al", "As", "Al", "As", "Al", "As", "Al", "As", "Al", "As", "Al", "As", "Al", "As", "Ge", "Ge", "Ge", "Ge", "Ge", "Ge", "Ge", "Ge", "Ge", "Ge", "Ge", "Ge", "Ge", "Ge", "Ge", "Ge", "Ge", "Ge", "Ge", "Ge", "Ge", "Ge", "Ge", "Ge", "Ge", "Ge", "Ge", "Ge", "Ge", "Ge", "Ge", "Ge", "Ge", "Ge", "Ge", "Ge", "Ge", "Ge", "Ge", "Ge", "Ge", "Ge", "Ge", "Ge", "Ge", "Ge", "Ge", "Ge", "Ge", "Ge", "Ge", "Ge", "Ge", "Ge", "Ge", "Ge", "Ge", "Ge", "Ge", "Ge", "Ge", "Ge", "Ge", "Ge"], "positions_A": [[8.074, 11.412, 1.031], [0.002, 1.517, 3.13], [2.039, 2.884, 3.045], [2.022, 4.376, 1.107], [8.073, 11.413, 5.032], [7.989, 1.43, 6.974], [2.043, 2.883, 7.059], [2.029, 4.398, 4.954], [8.07, 5.741, 1.024], [8.076, 7.17, 3.03], [2.036, 8.556, 3.047], [2.118, 9.92, 1.011], [8.068, 5.745, 5.038], [8.086, 7.148, 7.071], [2.035, 8.553, 7.055], [2.022, 10.006, 5.05], [4.057, 11.411, 1.028], [4.044, 1.43, 3.031], [6.049, 2.882, 3.045], [6.064, 4.29, 1.01], [4.057, 11.412, 5.035], [4.142, 1.342, 7.074], [6.046, 2.882, 7.059], [6.052, 4.312, 5.052], [4.059, 5.739, 1.025], [4.055, 7.148, 3.043], [6.052, 8.554, 3.046], [5.967, 9.897, 1.018], [4.058, 5.741, 5.039], [4.043, 7.125, 7.061], [6.051, 8.55, 7.053], [6.065, 9.984, 5.038], [8.074, 11.412, 9.113], [0.002, 1.517, 11.212], [2.039, 2.884, 11.127], [2.022, 4.376, 9.189], [8.073, 11.413, 13.114], [7.989, 1.43, 15.056], [2.043, 2.883, 15.141], [2.029, 4.398, 13.036], [8.07, 5.741, 9.106], [8.076, 7.17, 11.112], [2.036, 8.556, 11.129], [2.118, 9.92, 9.093], [8.068, 5.745, 13.12], [8.086, 7.148, 15.153], [2.035, 8.553, 15.137], [2.022, 10.006, 13.132], [4.057, 11.411, 9.11], [4.044, 1.43, 11.113], [6.049, 2.882, 11.127], [6.064, 4.29, 9.092], [4.057, 11.412, 13.118], [4.142, 1.342, 15.156], [6.046, 2.882, 15.141], [6.052, 4.312, 13.134], [4.059, 5.739, 9.107], [4.055, 7.148, 11.125], [6.052, 8.554, 11.128], [5.967, 9.897, 9.1], [4.058, 5.741, 13.121], [4.043, 7.125, 15.143], [6.051, 8.55, 15.135], [6.065, 9.984, 13.12], [0.0, 11.43, 17.158], [0.0, 1.435, 19.146], [2.022, 2.853, 19.146], [2.022, 4.294, 17.158], [0.0, 11.43, 21.135], [0.0, 1.435, 23.123], [2.022, 2.853, 23.123], [2.022, 4.294, 21.135], [0.0, 11.43, 25.111], [0.0, 1.435, 27.099], [2.022, 2.853, 27.099], [2.022, 4.294, 25.111], [0.0, 11.43, 29.088], [0.0, 1.435, 31.076], [2.022, 2.853, 31.076], [2.022, 4.294, 29.088], [0.0, 5.712, 17.158], [0.0, 7.153, 19.146], [2.022, 8.571, 19.146], [2.022, 10.012, 17.158], [0.0, 5.712, 21.135], [0.0, 7.153, 23.123], [2.022, 8.571, 23.123], [2.022, 10.012, 21.135], [0.0, 5.712, 25.111], [0.0, 7.153, 27.099], [2.022, 8.571, 27.099], [2.022, 10.012, 25.111], [0.0, 5.712, 29.088], [0.0, 7.153, 31.076], [2.022, 8.571, 31.076], [2.022, 10.012, 29.088], [4.043, 11.43, 17.158], [4.043, 1.435, 19.146], [6.065, 2.853, 19.146], [6.065, 4.294, 17.158], [4.043, 11.43, 21.135], [4.043, 1.435, 23.123], [6.065, 2.853, 23.123], [6.065, 4.294, 21.135], [4.043, 11.43, 25.111], [4.043, 1.435, 27.099], [6.065, 2.853, 27.099], [6.065, 4.294, 25.111], [4.043, 11.43, 29.088], [4.043, 1.435, 31.076], [6.065, 2.853, 31.076], [6.065, 4.294, 29.088], [4.043, 5.712, 17.158], [4.043, 7.153, 19.146], [6.065, 8.571, 19.146], [6.065, 10.012, 17.158], [4.043, 5.712, 21.135], [4.043, 7.153, 23.123], [6.065, 8.571, 23.123], [6.065, 10.012, 21.135], [4.043, 5.712, 25.111], [4.043, 7.153, 27.099], [6.065, 8.571, 27.099], [6.065, 10.012, 25.111], [4.043, 5.712, 29.088], [4.043, 7.153, 31.076], [6.065, 8.571, 31.076], [6.065, 10.012, 29.088]]}, "superlattice_after_relaxing": {"cell_A": [[8.086, 0.0, 0.0], [0.0, 11.436, 0.0], [0.0, 0.0, 32.07]], "symbols": ["In", "As", "Al", "As", "Al", "As", "In", "As", "Al", "As", "Al", "As", "Al", "As", "Al", "As", "Al", "As", "Al", "As", "Al", "As", "Al", "As", "Al", "As", "Al", "As", "Al", "As", "Al", "As", "In", "As", "Al", "As", "Al", "As", "In", "As", "Al", "As", "Al", "As", "Al", "As", "Al", "As", "Al", "As", "Al", "As", "Al", "As", "Al", "As", "Al", "As", "Al", "As", "Al", "As", "Al", "As", "Ge", "Ge", "Ge", "Ge", "Ge", "Ge", "Ge", "Ge", "Ge", "Ge", "Ge", "Ge", "Ge", "Ge", "Ge", "Ge", "Ge", "Ge", "Ge", "Ge", "Ge", "Ge", "Ge", "Ge", "Ge", "Ge", "Ge", "Ge", "Ge", "Ge", "Ge", "Ge", "Ge", "Ge", "Ge", "Ge", "Ge", "Ge", "Ge", "Ge", "Ge", "Ge", "Ge", "Ge", "Ge", "Ge", "Ge", "Ge", "Ge", "Ge", "Ge", "Ge", "Ge", "Ge", "Ge", "Ge", "Ge", "Ge", "Ge", "Ge", "Ge", "Ge", "Ge", "Ge"], "positions_A": [[8.089, 11.424, 0.994], [0.001, 1.424, 3.172], [2.035, 2.779, 3.031], [2.021, 4.23, 1.034], [8.071, 11.316, 5.057], [7.988, 1.337, 6.997], [2.042, 2.794, 7.031], [2.029, 4.32, 4.923], [8.087, 5.666, 1.039], [8.081, 7.076, 3.057], [2.035, 8.46, 3.065], [2.107, 9.88, 1.063], [8.068, 5.66, 5.057], [8.087, 7.063, 7.082], [2.035, 8.465, 7.055], [2.022, 9.918, 5.058], [4.04, 11.389, 1.041], [4.044, 1.344, 3.081], [6.053, 2.78, 3.074], [6.066, 4.233, 1.066], [4.059, 11.316, 5.06], [4.144, 1.257, 7.082], [6.048, 2.793, 7.058], [6.052, 4.231, 5.061], [4.043, 5.663, 1.032], [4.05, 7.055, 3.061], [6.053, 8.46, 3.034], [5.98, 9.89, 1.046], [4.059, 5.657, 5.057], [4.042, 7.039, 7.076], [6.051, 8.459, 7.048], [6.065, 9.886, 5.032], [8.075, 11.329, 9.145], [0.002, 1.442, 11.246], [2.04, 2.802, 11.112], [2.021, 4.282, 9.167], [8.075, 11.316, 13.133], [8.0, 1.29, 15.131], [2.021, 2.832, 15.175], [2.028, 4.3, 13.024], [8.071, 5.65, 9.104], [8.077, 7.082, 11.103], [2.038, 8.459, 11.102], [2.119, 9.836, 9.083], [8.073, 5.645, 13.1], [8.086, 7.102, 15.102], [2.019, 8.539, 15.12], [2.022, 9.921, 13.078], [4.057, 11.325, 9.111], [4.044, 1.352, 11.104], [6.048, 2.8, 11.11], [6.065, 4.204, 9.082], [4.056, 11.317, 13.089], [4.128, 1.293, 15.098], [6.065, 2.8, 15.128], [6.058, 4.218, 13.112], [4.058, 5.645, 9.111], [4.056, 7.051, 11.13], [6.051, 8.458, 11.1], [5.967, 9.814, 9.086], [4.057, 5.645, 13.131], [4.043, 7.113, 15.118], [6.067, 8.537, 15.127], [6.065, 9.901, 13.072], [-0.016, 11.426, 17.208], [-0.003, 1.535, 19.123], [2.021, 2.954, 19.171], [2.022, 4.411, 17.212], [0.002, 11.529, 21.116], [0.001, 1.53, 23.107], [2.022, 2.947, 23.147], [2.022, 4.377, 21.161], [-0.001, 11.521, 25.086], [0.0, 1.517, 27.072], [2.02, 2.94, 27.114], [2.022, 4.388, 25.13], [-0.001, 11.528, 29.063], [0.002, 1.554, 31.016], [2.046, 2.911, 31.019], [2.029, 4.41, 29.082], [-0.025, 5.769, 17.194], [-0.008, 7.264, 19.144], [2.022, 8.674, 19.136], [2.019, 10.033, 17.094], [0.002, 5.798, 21.121], [-0.001, 7.243, 23.113], [2.022, 8.663, 23.125], [2.021, 10.103, 21.132], [-0.001, 5.807, 25.11], [-0.001, 7.246, 27.101], [2.019, 8.67, 27.117], [2.02, 10.103, 25.117], [-0.0, 5.818, 29.097], [-0.001, 7.172, 31.144], [2.036, 8.568, 31.049], [2.024, 10.107, 29.119], [4.057, 11.426, 17.189], [4.045, 1.533, 19.115], [6.064, 2.958, 19.134], [6.063, 4.317, 17.091], [4.04, 11.528, 21.116], [4.042, 1.528, 23.115], [6.064, 2.947, 23.127], [6.064, 4.381, 21.134], [4.044, 11.522, 25.106], [4.043, 1.52, 27.101], [6.067, 2.939, 27.114], [6.064, 4.385, 25.122], [4.044, 11.531, 29.102], [4.042, 1.46, 31.14], [6.041, 2.909, 31.038], [6.057, 4.407, 29.091], [4.067, 5.771, 17.2], [4.05, 7.265, 19.147], [6.064, 8.676, 19.171], [6.065, 10.004, 17.123], [4.041, 5.798, 21.121], [4.043, 7.243, 23.11], [6.064, 8.665, 23.13], [6.065, 10.115, 21.148], [4.043, 5.809, 25.105], [4.044, 7.258, 27.085], [6.068, 8.67, 27.117], [6.066, 10.103, 25.121], [4.044, 5.821, 29.063], [4.044, 7.143, 31.115], [6.051, 8.569, 31.041], [6.062, 10.108, 29.115]]}, "run_times": ["r²SCAN+rVV10 relaxation of a strained layer in VASP, 2 runs (4 to 32 atoms): 204 to 1,038 s each on 16 vCPUs (AMD EPYC, Intel Xeon).", "r²SCAN and HSE06 levels of a strained layer in VASP, 2 runs (4 to 32 atoms): 373 to 778 s each on 16 vCPUs (AMD EPYC).", "r²SCAN levels of a strained layer, without and with spin–orbit coupling, in VASP, 2 runs (4 to 32 atoms): 63 to 497 s each on 16 vCPUs (AMD EPYC, Intel Xeon).", "r²SCAN relaxation of the superlattice in VASP (128 atoms): 2,712 s on 60 vCPUs (AMD EPYC)."]}